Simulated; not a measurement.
{"formula": "ThVO4F", "space_group": "C2/m", "property": "spin–orbit splittings at the band edges", "method": {"name": "r²SCAN with spin–orbit coupling", "program": "dft", "known_error": "In our tests on 11 semiconductors with no atom heavier than tellurium, r²SCAN's split-off energies were typically 5% under the measured ones (in Carrier and Wei, arXiv:cond-mat/0403409), while its gaps are usually too narrow, and its spin splittings have had only one test against measurement (Sakano et al., arXiv:1205.3005)."}, "notes": ["The bands, and so the gap, were made self-consistent with spin–orbit coupling, with no atom moved.", "The crystal has an inversion, which with time reversal keeps every level twofold, so no band's spins are split.", "Coordinates of k are in the reciprocal axes of the conventional cell.", "The remaining notes are on the crystal's structure and ground state.", "In our tests on thirteen oxides of pentavalent V, the gap in r²SCAN was from 13% narrower than the measured one to 30% wider, and more often wider."], "values": {"r²SCAN_gap_without_the_coupling_eV": 3.49, "r²SCAN_gap_with_the_coupling_eV": 3.49, "valence_top_at": "Γ", "conduction_bottom_at": "zone-boundary point k = (0, 0, 0.5)", "valence_spin_splitting_meV": 0, "valence_spin_splitting_coefficient_α_eV_Å": 0, "conduction_spin_splitting_meV": 0, "conduction_spin_splitting_coefficient_α_eV_Å": 0}, "structure": {"cell": {"a": 9.615, "b": 7.318, "c": 6.861, "beta": 107.17}, "sites": [["Th", "4i", 0.2176, 0, 0.1191], ["V", "4i", 0.3498, 0, 0.7196], ["O", "4i", 0.2587, 0, 0.4704], ["O", "4i", 0.4696, 0, 0.2428], ["O", "8j", 0.2003, 0.3197, 0.1498], ["F", "4i", 0.0155, 0, 0.8261]], "relaxed_in": "r²SCAN", "starting_structure": "a calculated one from the Alexandria database"}, "ground_state": {"method": "r²SCAN", "program": "dft", "energy_above_hull_meV_per_atom": 0, "magnetic_order": "none"}, "notes_on_the_results": {"notes": ["Without the coupling, neither edge is a threefold level that lies clear of the other bands, so no split-off energy is given."]}, "run_times": {"this_property": ["r²SCAN+SOC single point with band energies (14 atoms, 48 k-points, with a search for the band edges over many further k-points): 13 s on 16 vCPUs (AMD EPYC)."]}}